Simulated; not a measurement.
{"material": "amorphous Sn₄₀Ga₂₇In₂₄Zn₉ oxide", "family": "amorphous oxide semiconductors", "design": {"base": "Sn", "second": "Ga", "second_percent": 27, "third": "In", "third_percent": 24, "fourth": "Zn", "fourth_percent": 9}, "nominal_atomic_percent": {"Ga": 10.17, "In": 9.04, "O": 62.34, "Sn": 15.07, "Zn": 3.39}, "method": "One cell of this glass, which learned potentials quenched from the melt and DFT then relaxed. One cell's values scatter about the glass's. Springs kept the hot anions from pairing. So fast a quench leaves more disorder than a real glass has, and the composition may really crystallise or unmix. VASP then calculated the cells in r²SCAN+rVV10 at one k-point, without spin. A cell counts as relaxed if no force is over 0.15 eV/Å. A learned potential proposes how the ions follow a strain or a field, and directions in which it slides are pinned. That can leave one cell's modulus a fifth too high. The moduli are Voigt's averages, an upper bound. Neighbours are counted within 1.32 times the cation's usual distance to its three nearest anions, and their means are over the cations. The mean bond length averages each kind of bond's median. The formation energy is from the elements' crystals and molecules, whose runs had their own cutoff and k-meshes, with no correction. The electrons' responses are plain r²SCAN's. The spectrum is of independent electrons on a finer mesh, with the empty bands raised by HSE06's shift. Tauc's line is fitted where α is 30,000 to 200,000 per cm, and no gap is given where it ends well below the cells' lowest transitions. The index is at 633 nm, from ε∞ in a finite field, with that spectrum's dispersion.", "check_against_measurements": {"summary": "Against measurements on dense films and bulk glasses of oxides and oxynitrides, this method's mean error, and its root-mean-square error in a change, were: density 1% low and 5% (45 cases); Young's modulus 18% low and 21% (29 cases); index 1% high and 3% (34 cases); dielectric constant κ 3% low and 37% (76 cases); Tauc gap 13% low and 23% (31 cases, and 1 with no value). Over amorphous materials of all sorts, they were 1% high and 2% for 50 bond lengths, and 1% high and 13% for 53 coordination numbers. No formation energy or thermal conductivity was compared.", "properties": {"density": {"bar": "met", "least_change_taken_as_resolved": "12%"}, "Young's modulus": {"bar": "missed, with an error in a change of 21% (23% among films), against a bar of 11% and 64% for predicting no change", "least_change_taken_as_resolved": "26%"}, "refractive index": {"bar": "missed, with an error in a change of 4.1% among films, against a bar of 3.5% and 19% for predicting no change", "least_change_taken_as_resolved": "7%"}, "dielectric constant κ": {"bar": "missed, with an error in a change of 37% (45% among films), against a bar of 15% and 90% for predicting no change", "least_change_taken_as_resolved": "57%"}, "mean bond length": {"bar": "missed, with an error in a change of 2.7% among films, against a bar of 2% and 22% for predicting no change", "least_change_taken_as_resolved": "4%"}, "mean coordination number": {"bar": "missed, with an error in a change of 13% (15% among films), against a bar of 10% and 69% for predicting no change", "least_change_taken_as_resolved": "17%"}}}, "atoms_in_the_cell": {"Ga": 10, "In": 10, "O": 63, "Sn": 15, "Zn": 3}, "density_g_per_cm3": 6.199, "youngs_modulus_gpa": 110.93, "mean_coordination": 5.211, "mean_bond_length_angstrom": 2.047, "formation_energy_ev_per_atom": -1.804, "bulk_modulus_gpa": 106.775, "shear_modulus_gpa": 41.802, "failures": [], "structure_from_the_learned_potential": {"cubic_cell_side_angstrom": 10.906, "positions_angstrom": {"Ga": [[9.632, 3.095, 9.483], [0.451, 10.633, 2.101], [8.312, 3.81, 6.836], [6.922, 1.523, 8.448], [6.152, 7.628, 3.597], [1.149, 8.013, 3.307], [6.11, 2.102, 0.978], [5.041, 8.147, 0.713], [9.277, 10.849, 10.183], [7.605, 10.406, 1.823]], "In": [[5.886, 9.323, 8.38], [1.127, 1.077, 8.151], [3.819, 0.599, 6.387], [1.728, 3.687, 10.687], [4.382, 6.346, 9.502], [7.428, 6.961, 6.349], [4.29, 5.046, 2.089], [2.889, 2.311, 3.005], [0.662, 7.357, 0.341], [8.316, 7.828, 0.587]], "O": [[6.212, 2.876, 4.113], [4.231, 6.515, 0.731], [9.018, 4.115, 2.836], [1.436, 5.246, 6.707], [8.438, 4.246, 8.628], [6.301, 2.356, 10.015], [3.402, 7.406, 7.675], [0.79, 7.944, 7.909], [4.33, 4.234, 6.6], [4.128, 10.205, 9.316], [1.469, 6.404, 2.18], [5.388, 6.744, 5.518], [2.156, 10.4, 7.101], [7.311, 6.01, 0.362], [0.55, 4.581, 4.157], [4.787, 9.538, 6.515], [8.743, 1.489, 9.263], [1.101, 8.945, 1.611], [5.222, 1.65, 7.64], [8.472, 0.124, 4.886], [2.398, 7.559, 9.94], [4.65, 1.119, 1.441], [0.456, 2.709, 9.29], [7.612, 8.007, 8.071], [6.046, 5.764, 3.249], [9.869, 8.164, 10.106], [10.215, 0.619, 0.788], [1.594, 10.613, 9.847], [9.015, 9.365, 2.32], [9.563, 9.248, 6.31], [6.507, 8.286, 1.827], [5.555, 4.7, 8.98], [3.832, 0.73, 4.262], [10.405, 7.243, 4.131], [4.504, 8.556, 3.774], [5.607, 7.95, 9.883], [10.038, 10.342, 8.538], [3.023, 3.611, 1.408], [10.323, 1.546, 3.306], [9.527, 6.552, 6.931], [7.676, 7.988, 4.555], [0.58, 5.5, 10.048], [10.639, 1.371, 6.529], [9.806, 6.624, 1.421], [6.42, 10.617, 3.222], [6.041, 3.914, 1.178], [8.795, 3.544, 0.162], [2.965, 4.764, 9.136], [1.843, 2.385, 4.777], [7.212, 4.951, 5.99], [3.763, 4.275, 3.969], [7.78, 9.967, 10.904], [2.079, 7.532, 4.879], [7.828, 2.059, 6.818], [7.681, 1.428, 1.726], [2.664, 2.261, 7.256], [7.295, 10.7, 7.928], [3.197, 2.16, 9.961], [9.898, 4.014, 5.985], [0.308, 3.514, 1.372], [2.098, 0.683, 1.791], [0.349, 9.809, 3.832], [3.956, 9.574, 1.149]], "Sn": [[2.439, 9.147, 8.64], [7.069, 4.352, 10.228], [4.5, 10.404, 2.896], [9.694, 8.285, 8.107], [3.805, 7.959, 5.698], [4.141, 3.183, 8.376], [1.597, 6.164, 8.459], [8.986, 0.256, 6.845], [9.505, 2.407, 1.697], [9.354, 9.181, 4.295], [5.519, 4.512, 4.99], [10.814, 2.599, 4.894], [10.749, 5.208, 2.39], [10.849, 5.912, 5.576], [3.228, 0.355, 0.019]], "Zn": [[2.605, 3.878, 5.777], [7.103, 1.303, 4.317], [7.485, 5.009, 2.143]]}}, "structure_relaxed_by_dft": {"cubic_cell_side_angstrom": 10.897, "positions_angstrom": {"Ga": [[9.634, 3.111, 9.472], [0.443, 10.634, 2.105], [8.311, 3.81, 6.822], [6.919, 1.523, 8.441], [6.143, 7.627, 3.593], [1.161, 8.009, 3.302], [6.103, 2.105, 0.995], [5.032, 8.145, 0.705], [9.277, 10.839, 10.171], [7.591, 10.399, 1.819]], "In": [[5.883, 9.319, 8.368], [1.106, 1.064, 8.142], [3.795, 0.6, 6.377], [1.732, 3.684, 10.687], [4.394, 6.331, 9.485], [7.437, 6.95, 6.339], [4.267, 5.058, 2.091], [2.879, 2.309, 3.004], [0.661, 7.351, 0.345], [8.308, 7.826, 0.576]], "O": [[6.163, 2.866, 4.106], [4.234, 6.501, 0.711], [9.012, 4.116, 2.844], [1.452, 5.242, 6.718], [8.421, 4.256, 8.62], [6.303, 2.344, 10.021], [3.417, 7.402, 7.678], [0.794, 7.936, 7.9], [4.342, 4.212, 6.603], [4.122, 10.188, 9.316], [1.487, 6.389, 2.172], [5.385, 6.744, 5.526], [2.147, 10.369, 7.089], [7.31, 6.018, 0.353], [0.569, 4.578, 4.157], [4.787, 9.542, 6.504], [8.743, 1.496, 9.247], [1.104, 8.942, 1.609], [5.21, 1.622, 7.645], [8.473, 0.132, 4.86], [2.388, 7.549, 9.944], [4.648, 1.104, 1.447], [0.468, 2.706, 9.29], [7.618, 8.004, 8.065], [6.033, 5.767, 3.245], [9.868, 8.179, 10.097], [10.207, 0.63, 0.784], [1.58, 10.599, 9.844], [9.018, 9.363, 2.305], [9.56, 9.239, 6.295], [6.505, 8.297, 1.824], [5.555, 4.678, 8.974], [3.803, 0.715, 4.255], [10.397, 7.221, 4.116], [4.476, 8.543, 3.773], [5.613, 7.947, 9.867], [10.046, 10.342, 8.516], [3.031, 3.599, 1.407], [10.34, 1.543, 3.293], [9.538, 6.544, 6.924], [7.673, 7.99, 4.551], [0.546, 5.486, 10.034], [10.622, 1.371, 6.521], [9.796, 6.621, 1.418], [6.405, 10.601, 3.227], [6.031, 3.924, 1.182], [8.786, 3.541, 0.167], [2.963, 4.755, 9.141], [1.848, 2.364, 4.785], [7.221, 4.945, 5.948], [3.735, 4.304, 3.978], [7.761, 9.964, 10.881], [2.063, 7.51, 4.895], [7.815, 2.057, 6.797], [7.682, 1.434, 1.753], [2.65, 2.248, 7.265], [7.299, 10.686, 7.914], [3.207, 2.156, 9.966], [9.916, 4.017, 5.995], [0.311, 3.524, 1.375], [2.08, 0.701, 1.775], [0.355, 9.801, 3.843], [3.934, 9.563, 1.146]], "Sn": [[2.431, 9.138, 8.641], [7.062, 4.348, 10.23], [4.49, 10.391, 2.892], [9.694, 8.284, 8.093], [3.8, 7.955, 5.703], [4.135, 3.165, 8.372], [1.595, 6.155, 8.473], [8.972, 0.256, 6.823], [9.504, 2.414, 1.698], [9.353, 9.17, 4.283], [5.505, 4.516, 4.984], [10.812, 2.591, 4.895], [10.741, 5.214, 2.402], [10.876, 5.917, 5.576], [3.214, 0.353, 0.02]], "Zn": [[2.607, 3.882, 5.77], [7.089, 1.307, 4.296], [7.477, 5.021, 2.146]]}}, "run_times": ["melt and quench on the learned potential PET-MAD-S 1.6 (with VASP's single points, to correct its pressure), 6 runs (98 to 101 atoms): 2,887 to 4,149 s each on 16 vCPUs (AMD EPYC, Intel Xeon).", "r²SCAN+rVV10 relaxation in VASP, 6 runs (98 to 101 atoms): 929 to 2,675 s each on 16 vCPUs (AMD EPYC, Intel Xeon).", "r²SCAN response to a field in VASP, 4 runs (98 to 101 atoms): 1,844 to 4,150 s each on 16 vCPUs (AMD EPYC).", "r²SCAN+rVV10 force constants in VASP, 4 runs (98 to 101 atoms): 1,217 to 2,104 s each on 16 vCPUs (AMD EPYC).", "r²SCAN+rVV10 elastic constants in VASP, 6 runs (98 to 101 atoms): 1,994 to 4,162 s each on 16 vCPUs (AMD EPYC, Intel Xeon).", "HSE06 levels in VASP, 4 runs (98 to 101 atoms): 213 to 433 s each on 16 vCPUs (AMD EPYC, Intel Xeon).", "r²SCAN optical spectrum in VASP, 4 runs (98 to 101 atoms): 1,384 to 3,026 s each on 16 vCPUs (AMD EPYC, Intel Xeon)."]}